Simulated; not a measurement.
{"formula": "CeRhAsO", "space_group": "P4/nmm", "property": "band gap", "method": {"name": "HSE06, without phonons or spin–orbit coupling", "program": "dft", "known_error": "In our tests HSE06 left no gap in two magnets that are measured to have one of about 1 eV or more."}, "notes": ["The calculation keeps the crystal's symmetry, so it could miss a gap that needs orbitals or charges to order, or atoms to pair.", "The remaining notes are on the crystal's structure and ground state.", "r²SCAN leaves the 4f electron of trivalent Ce at the Fermi level, which can make an insulator a metal. A partly filled 4f shell has several states in r²SCAN, and a calculation can end in one that is up to 0.1 eV per atom above the lowest.", "r²SCAN can give a metal moments that are too large, or that the real one lacks, and can choose the wrong order."], "caution": "The crystal's structure or ground state is in some doubt; see the notes after the results.", "values": {"band_gap_eV": 0.0, "sizes_of_the_largest_moments_within_atomic_spheres_μB": {"Ce": 0.92}}, "structure": {"origin_choice": 2, "cell": {"a": 4.037, "c": 8.533}, "sites": [["Ce", "2c", 0.25, 0.25, 0.3588], ["Rh", "2a", 0.75, 0.25, 0], ["As", "2c", 0.25, 0.25, 0.8384], ["O", "2b", 0.75, 0.25, 0.5]], "relaxed_in": "r²SCAN", "starting_structure": "a calculated one, made by putting other elements into a structure from the Materials Project or the Crystallography Open Database and relaxing it with the learned potential PET-OMat"}, "ground_state": {"method": "r²SCAN", "program": "dft", "energy_above_hull_meV_per_atom": 0, "band_gap_eV": 0.0, "magnetic_order": "antiferromagnetic"}, "notes_on_the_results": {"notes": ["The remaining notes are on the crystal's structure and ground state.", "In its magnetic order, a distortion strains the crystal by up to 0.4%, which is averaged out in the structure that is given."]}, "run_times": {"this_property": ["HSE06 single point with band energies (16 atoms, 72 k-points, bands at 11 k-points, spin-polarised): 3.1 h on 16 vCPUs (Intel Xeon).", "PBEsol+U single point, 4 runs (16 atoms, 8 k-points, spin-polarised): 13 s to 2.0 min each on 4 vCPUs (AMD EPYC), summing to 3.4 min.", "PBEsol+U search for the lowest filling of the orbitals (16 atoms, 8 k-points, spin-polarised, light settings): 2.4 min on 4 vCPUs (AMD EPYC).", "HSE06 single point with band energies, with its SCF unconverged, 2 runs (16 atoms, 72 k-points, bands at 11 k-points, spin-polarised): 3.0 to 6.0 min each on 32 vCPUs (AMD EPYC).", "Together these used 55 vCPU-hours."]}}